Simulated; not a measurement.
{"formula": "Pt2CuGa3", "space_group": "R-3c", "property": "electric field gradients and quadrupole couplings", "method": {"name": "r²SCAN", "program": "dft", "known_error": "These runs use's own PAW data, which differ from the ground state's."}, "notes": ["The gradients are for atoms at rest. Vzz is the tensor's principal value of largest size. A coupling is the size of eQVzz/h, for the isotope's tabulated quadrupole moment Q (Stone, IAEA, INDC(NDS)-0833, 2021).", "Spin–orbit coupling is left out, which can move the gradients at and beside Pt. In our tests it moved some heavy elements' by next to nothing, and Bi's in Bi₂Se₃ by over half.", "We haven't compared a gradient at Pt with measurement, so the known error doesn't cover it."], "caution": "Some of these results are doubtful; see the notes after them.", "values": {"sites": {"Pt": {"Vzz_1e21_V_per_m2": -27.8, "asymmetry": 0.0, "Vzz_axis": "along c (along its bonds to Cu and Pt)"}, "Cu": {"Vzz_1e21_V_per_m2": -9.53, "asymmetry": 0.0, "isotope": "63Cu", "quadrupole_coupling_size_MHz": 50.7, "highest_NQR_line_MHz": 25.4}, "Ga": {"Vzz_1e21_V_per_m2": 7.48, "asymmetry": 0.04, "isotope": "69Ga", "quadrupole_coupling_size_MHz": 30.9, "highest_NQR_line_MHz": 15.5}}}, "structure": {"cell": {"a": 6.62, "c": 15.686}, "sites": [["Pt", "12c", 0, 0, 0.1611], ["Cu", "6b", 0, 0, 0], ["Ga", "18e", 0.3269, 0, 0.25]], "relaxed_in": "r²SCAN", "starting_structure": "a calculated one from the Alexandria database"}, "ground_state": {"method": "r²SCAN", "program": "dft", "energy_above_hull_meV_per_atom": 62, "magnetic_order": "none"}, "notes_on_the_results": {"notes": ["By Löwdin's projections in the DFT code, Pt's d orbitals hold 9.00 electrons, and dxy + dx²−y² − (dxz + dyz)/2 − dz² is +0.09, with z along the axis of Vzz. These counts move charge from anions to cations, so they compare only between sites with like neighbours, and to about 0.03 electron. A positive imbalance makes Vzz more positive, but uneven p orbitals, which aren't counted, often outweigh it.", "The gradient at Pt is what is left of large parts that cancel.", "At Cu and Ga, a coarser mesh of k-points may change the gradient by up to a quarter, or by 0.04 × 10²¹ V/m² where it is small."]}, "run_times": {"this_property": ["r²SCAN single point with electric field gradients (12 atoms, 1,024 k-points): 52 s on 4 vCPUs (Intel Xeon).", "r²SCAN single point with electric field gradients on a coarser k-mesh as a check (12 atoms, 8×8×8 k-mesh): 46 s on 4 vCPUs (Intel Xeon).", "r²SCAN single point (12 atoms, 8×8×8 k-mesh): 47 s on 4 vCPUs (Intel Xeon).", "Together these used 9.7 vCPU-minutes."]}}